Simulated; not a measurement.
{"formula": "CaNi6Zn6", "space_group": "Immm", "property": "plasma frequency and Fermi velocity", "method": {"name": "r²SCAN", "program": "The DFT code and BoltzTraP2 26.3.1", "known_error": "In our tests on 28 metals, its plasma frequencies missed the measured ones by 13% in the median and were mostly too high, most of all in the magnets Fe and FeSn, at 1.7 and 2.6 times the measured."}, "notes": ["BoltzTraP2 interpolated the bands from 1408 irreducible k-points. The sums over the Fermi surface are at 300 K, without spin–orbit coupling. The plasma frequency is Drude's, unscreened. All electrons are taken to have one mean free path λ, which isn't calculated. Correlations that make electrons heavier are left out."], "structure": {"cell": {"a": 4.913, "b": 8.21, "c": 8.503}, "sites": [["Ca", "2a", 0, 0, 0], ["Ni", "4h", 0, 0.2637, 0.5], ["Ni", "8k", 0.25, 0.25, 0.25], ["Zn", "4g", 0, 0.3408, 0], ["Zn", "4i", 0, 0, 0.3495], ["Zn", "4j", 0.5, 0, 0.1999]], "relaxed_in": "r²SCAN", "starting_structure": "a calculated one from the Alexandria database"}, "values": {"plasma_frequency_eV": 3.99, "rms_fermi_velocity_1e5_m_per_s": 3.97, "resistivity_times_mean_free_path_1e-16_ohm_m2": 13.2, "lowest_plasma_frequency_eV": 2.98, "highest_plasma_frequency_eV": 5.17, "resistivity_times_mean_free_path_along_best_axis_1e-16_ohm_m2": 8.72, "resistivity_times_mean_free_path_along_worst_axis_1e-16_ohm_m2": 20.6}, "ground_state": {"method": "r²SCAN", "program": "dft", "energy_above_hull_meV_per_atom": 39, "magnetic_order": "none"}, "notes_on_the_results": {"notes": ["The plasma frequency is 5.17 eV along b, 3.48 along c and 2.98 along a, with a root mean square of 3.99. On their own k-mesh, these sums have 0.51 states per eV and atom at the Fermi level.", "The resistivity times λ is 8.72 × 10⁻¹⁶ Ω m² along b, 15.6 along c and 20.6 along a, with a harmonic mean of 13.2."]}, "run_times": {"this_property": ["r²SCAN single point with band energies, 8 runs (13 atoms, 256 k-points): from 13 s (bands at 89 k-points) to 32 s (bands at 320 k-points) on 16 vCPUs (AMD EPYC), summing to 3.4 min.", "BoltzTraP2, band interpolation and Boltzmann transport, 4 runs (13 atoms, 7 bands): from 6 s (89 irreducible k-points) to 17 s (1,408 irreducible k-points) on 4 vCPUs (AMD EPYC), summing to 39 s.", "Together these used 57 vCPU-minutes."]}}